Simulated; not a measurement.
{"film": "amorphous In–Ga–Zn oxide (In:Ga:Zn = 1:2:1)", "defect": "an oxygen vacancy", "method": "Plane-wave PAW DFT in VASP 6.6.1, with the potentials In_d, Ga_d_GW, Zn, O and H, at 450 eV, in a periodic amorphous cell of about 72 metal atoms, made self-consistent at the one k-point (¼, ¼, ¼). Each run begins with a rough one in PBEsol, which in a charged cell gives a BRMIX warning, as it starts from neutral atoms. Every run is a single point at a structure that r²SCAN relaxed in our DFT code, in a cell that a learned potential had quenched. A defect's structure is a minimum from a search about one site. It needn't be the lowest there, nor its charge the stable one. The cell has one defect for about 100 O, and a uniform background cancels any charge. Its O are matched to the perfect film's by the least movement, which also names any vacant site, and a distance from the defect is from the nearest of that site and its H. r²SCAN and LAK are meta-GGAs, and HSE06 is a screened hybrid. A quadrupole coupling, as NMR sees it, is C_Q = eQV_zz/h, where V_zz is the largest principal value in size of the electric field gradient at the nucleus, with the atoms at rest and no spin. η is that tensor's asymmetry, from 0 to 1, and near 1 the sign of C_Q means little. Q is 2.85783 for ²H, −25.58 for ¹⁷O, 772 for ¹¹⁵In, 107 for ⁷¹Ga and 122 for ⁶⁷Zn, in mb (Pyykkö, Mol. Phys. 116, 1328, 2018), the last good to 8%. The cores are frozen, so their polarisation is left out. The atoms described are any H, any hydroxyl's O, the nearest metal to any H on metal and, where electrons are trapped, the nearby metal or pair of metals whose spheres gain most s electrons in r²SCAN. Beside an H, those must also match the metals that hold the electrons in our DFT code. If that leaves no O or no metal, the most changed one is added, which is that within 4 Å whose 1s level the defect moves most, up or down. In, Ga and Zn count as bonded to O within 2.65, 2.35 and 2.5 Å, and to H within 2.45, 2.2 and 2.25, and H to O within 1.3.", "film's_making": "The film is modelled by 8 cubic, periodic and stoichiometric cells of 171 atoms, with no surface and no hydrogen of their own. A learned potential cooled each from a melt, at 10 K/ps from 1,900 to 700 K, at no pressure. r²SCAN relaxed the cells to zero pressure, though a cube keeps a shear stress of about 1 GPa, and aged them: it put a vacancy (neutral, and +2) or a proton at each O, or a hydride beside each metal atom, relaxed, undid that and relaxed again, and kept any form that was over 0.04 eV lower with no O–O or metal–metal bond. A wider search can still find lower ones. A sputtered or ALD film isn't made so, and its structure may differ.", "known_errors": "Against PySCF's r²SCAN with all electrons in 11 small molecules, the gradients at In, Ga and Zn were on average 10 to 12% too small with the usual potentials, and 2 to 4% with semicore ones, which free the next s and p shells. With either they were about 4% too small at O, and 3% too large at H. In four cells of amorphous InGaZnO₄, semicore potentials raised In's by 10%, Ga's by 9% and Zn's by 4%. No value here is corrected for that. In five defects' cells with the usual potentials, a cutoff of 600 eV or four k-points moved an element's in r²SCAN by under 1% on average. No larger cell was tried, and no second code has repeated a film.", "lab_check": "Against seven measured couplings of Zn, Ga and O in crystalline oxides and hydroxides, r²SCAN's median miss was 20%, which misses our bar of 15%, LAK's 20% and HSE06's 18%. r²SCAN's were 20 to 26% too small at three Ga, 43% at the one Zn, and up to 17% too large at three O. With semicore potentials, which we tried afterwards, its median miss was 18%. We found none at In or H, or in a film.", "series": "Quadrupole couplings: oxygen vacancies in amorphous In–Ga–Zn oxide (In:Ga:Zn = 1:2:1)", "cell": {"name": "cell 1, site 132", "atoms_with_no_defect": "In18 Ga36 Zn18 O99", "side_Å": 12.86, "film's_density_g/cm³": 5.66}, "charge": "0", "metals_about_the_vacant_site_in_the_perfect_film": "InGa2Zn", "atoms_within_4_Å_of_the_defect_or_described_below,_by_their_numbers_in_this_cell,_xyz_in_Å": "the vacant site: 0.00 0.00 0.00; Ga 20: 1.46 -0.41 0.60; In 4: 0.10 -0.76 -1.54; Ga 25: -1.79 0.05 1.07; O 72: -1.51 1.52 0.00; O 100: 1.14 0.63 2.10; Zn 63: 0.13 2.29 -0.92; O 142: -0.99 -1.35 2.05; O 90: 0.15 1.29 -2.63; O 127: -0.55 -2.74 -0.95; O 163: 1.86 -2.24 0.66; O 143: -1.84 -0.65 -2.40; O 74: 2.03 2.58 -0.58; O 158: 3.29 0.25 0.56; O 102: 1.74 -1.82 -2.37; O 113: -3.39 -0.65 0.34; O 116: -2.08 1.00 2.65; Zn 56: 0.47 -0.40 3.50; Zn 60: 2.77 1.60 2.02; Ga 46: -3.37 -1.12 -1.48", "nuclei": [{"nucleus": "¹⁷O of atom 72", "is": "the most changed O within 4 Å", "neighbours_(and_how_many_O_each_metal_has)": "Ga at 1.84 Å (4 O), Ga at 1.92 Å (4 O), Zn at 2.03 Å (4 O)", "from_the_defect_Å": 2.14, "in_the_perfect_film": "Ga at 1.87 Å (5 O), Ga at 1.88 Å (5 O), Zn at 2.01 Å (5 O)", "moved_from_there_Å": 0.45, "in_the_perfect_film_in_r²SCAN": {"C_Q_MHz": 4.26, "η": 0.82}, "C_Q_MHz": {"r²SCAN": 5.96, "LAK": 5.62, "HSE06": 6.12}, "η": {"r²SCAN": 0.61, "LAK": 0.61, "HSE06": 0.62}}, {"nucleus": "¹¹⁵In of atom 4", "is": "a metal with a share of the trapped electrons", "neighbours": "O at 2.12, 2.12, 2.17 and 2.31 Å; nearest metal Ga at 2.56 Å", "from_the_defect_Å": 1.72, "in_the_perfect_film": "O at 2.06, 2.07, 2.10, 2.12 and 2.23 Å; nearest metal Zn at 2.88 Å", "moved_from_there_Å": 0.39, "s_electrons_gained_in_r²SCAN": 0.1, "in_the_perfect_film_in_r²SCAN": {"C_Q_MHz": -208, "η": 0.66}, "C_Q_MHz": {"r²SCAN": -213, "LAK": -225, "HSE06": -232}, "η": {"r²SCAN": 0.84, "LAK": 0.78, "HSE06": 0.8}}, {"nucleus": "⁷¹Ga of atom 20", "is": "a metal with a share of the trapped electrons", "neighbours": "O at 1.85, 1.87 and 1.95 Å; nearest metal In at 2.56 Å", "from_the_defect_Å": 1.63, "in_the_perfect_film": "O at 1.81, 1.82, 1.84 and 1.91 Å; nearest metal Zn at 2.74 Å", "moved_from_there_Å": 0.35, "s_electrons_gained_in_r²SCAN": 0.09, "in_the_perfect_film_in_r²SCAN": {"C_Q_MHz": 29.6, "η": 0.7}, "C_Q_MHz": {"r²SCAN": 25.8, "LAK": 26.8, "HSE06": 26.6}, "η": {"r²SCAN": 0.54, "LAK": 0.52, "HSE06": 0.54}}], "other_atoms_within_4_Å": {"columns": "the atom (and its neighbours), its distance from the defect in Å, C_Q in MHz in the perfect film in r²SCAN, the same here in r²SCAN, LAK and HSE06, and η here in r²SCAN", "rows": ["Ga 25 (4 O, was 5 O) 2.09 6.5 23.2 23.3 23.9 0.81", "O 100 (GaZn2) 2.47 5.05 4.07 3.80 4.23 0.03", "Zn 63 (4 O, was 5 O) 2.47 -19.2 25.1 25.6 25.4 0.41", "O 142 (Ga2Zn, was Ga3Zn) 2.65 -3.34 -5.40 -5.20 -5.56 0.64", "O 90 (InZn3) 2.93 1.30 1.76 1.56 1.89 0.29", "O 127 (In2Ga) 2.96 4.25 4.49 4.16 4.68 0.45", "O 163 (InGaZn) 2.98 5.14 5.05 4.76 5.20 0.30", "O 143 (InGaZn) 3.09 4.40 4.45 4.17 4.62 0.71", "O 74 (InGaZn) 3.33 4.52 4.61 4.29 4.83 0.44", "O 158 (InGa2Zn) 3.35 2.20 -1.91 -1.80 -1.98 0.91", "O 102 (In3) 3.46 5.79 5.91 5.43 6.16 0.17", "O 113 (InGa2) 3.47 6.96 6.57 6.12 6.82 0.21", "O 116 (Ga3) 3.52 5.31 5.59 5.29 5.76 0.48", "Zn 56 (5 O) 3.56 -27.2 -27.9 -28.2 -29.1 0.69", "Zn 60 (4 O) 3.78 -21.7 -22.7 -22.9 -23.6 0.49", "Ga 46 (4 O) 3.85 8.2 -8.8 -8.6 -9.0 0.72"]}, "run_times": ["r²SCAN ground state, with core levels and field gradients, in VASP, 2 runs (170 to 171 atoms): 694 to 912 s each on 16 vCPUs (AMD EPYC).", "LAK ground state, with core levels and field gradients, in VASP (170 atoms): 1,859 s on 16 vCPUs (AMD EPYC).", "HSE06 ground state, with core levels and field gradients, in VASP (170 atoms): 3,739 s on 16 vCPUs (Intel Xeon)."]}